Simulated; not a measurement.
{"formula": "Sr2CuHfSe5", "space_group": "Cmc2_1", "property": "electric field gradients and quadrupole couplings", "method": {"name": "r²SCAN+rVV10", "program": "dft", "known_error": "In our tests on 74 crystals, 83 quadrupole couplings of various elements lay typically 10% from the measured ones, and within 25% four times in five, though small ones can be far off."}, "notes": ["The gradients are for atoms at rest. Vzz is the tensor's principal value of largest size. A coupling is the size of eQVzz/h, for the isotope's tabulated quadrupole moment Q (Stone, IAEA, INDC(NDS)-0833, 2021). A site's number counts its element's sites in the structure's order.", "Spin–orbit coupling is left out, which can move the gradients at and beside Hf. In our tests it moved some heavy elements' by next to nothing, and Bi's in Bi₂Se₃ by over half."], "caution": "Some of these results are doubtful; see the notes after them.", "structure": {"cell": {"a": 3.967, "b": 17.894, "c": 12.468}, "sites": [["Sr", "4a", 0, 0.1182, 0], ["Sr", "4a", 0, 0.1206, 0.3613], ["Cu", "4a", 0, 0.4353, 0.2577], ["Hf", "4a", 0, 0.1963, 0.6714], ["Se", "4a", 0, 0.0456, 0.6569], ["Se", "4a", 0, 0.297, 0.0259], ["Se", "4a", 0, 0.3031, 0.3205], ["Se", "4a", 0, 0.3445, 0.6791], ["Se", "4a", 0, 0.4997, 0.4226]], "relaxed_in": "r²SCAN+rVV10", "starting_structure": "a calculated one from the Alexandria database"}, "values": {"sites": {"Sr1": {"Vzz_1e21_V_per_m2": 4.14, "asymmetry": 0.68, "isotope": "87Sr", "quadrupole_coupling_size_MHz": 30.6, "highest_NQR_line_MHz": 4.9}, "Sr2": {"Vzz_1e21_V_per_m2": 3.97, "asymmetry": 0.1, "isotope": "87Sr", "quadrupole_coupling_size_MHz": 29.3, "highest_NQR_line_MHz": 4.88}, "Cu": {"Vzz_1e21_V_per_m2": -2.59, "asymmetry": 0.66, "Vzz_axis": "towards a neighbouring Se", "isotope": "63Cu", "quadrupole_coupling_size_MHz": 13.8, "highest_NQR_line_MHz": 7.36}, "Hf": {"Vzz_1e21_V_per_m2": -12.0, "asymmetry": 0.24, "isotope": "177Hf", "quadrupole_coupling_size_MHz": 979, "highest_NQR_line_MHz": 209}, "Se1": {"Vzz_1e21_V_per_m2": -12.9, "asymmetry": 0.03}, "Se2": {"Vzz_1e21_V_per_m2": -8.77, "asymmetry": 0.67}, "Se3": {"Vzz_1e21_V_per_m2": -5.1, "asymmetry": 0.07}, "Se4": {"Vzz_1e21_V_per_m2": 3.85, "asymmetry": 1.0}, "Se5": {"Vzz_1e21_V_per_m2": 17.1, "asymmetry": 0.42}}}, "ground_state": {"method": "r²SCAN+rVV10", "program": "dft", "energy_above_hull_meV_per_atom": 37, "magnetic_order": "none"}, "notes_on_the_results": {"notes": ["By Löwdin's projections, Cu's d orbitals hold 9.66 electrons, and dxy + dx²−y² − (dxz + dyz)/2 − dz² is −0.11, with z along the axis of Vzz. These counts move charge from anions to cations, so they compare only between sites with like neighbours, and to about 0.03 electron. A positive imbalance makes Vzz more positive, but uneven p orbitals, which aren't counted, often outweigh it.", "At Sr1, Sr2, Hf, Se1, Se2, Se3, Se4 and Se5, a coarser mesh of k-points may change the gradient by up to a quarter, or by 0.04 × 10²¹ V/m² where it is small.", "Where the asymmetry is near 1, Vzz's sign and axis say little."]}, "run_times": {"this_property": ["r²SCAN+rVV10 single point with electric field gradients, 2 runs (18 atoms): 55 s (240 k-points) and 74 s (540 k-points) on 16 vCPUs.", "r²SCAN+rVV10 single point (18 atoms, 240 k-points): 67 s on 16 vCPUs (AMD EPYC).", "Together these used 52 vCPU-minutes."]}}